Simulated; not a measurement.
{"material": "amorphous SiO₂/largely crystalline HfO₂ with an oxide layer of 50% Ge and 50% V, at 3.6×10¹⁴ cations/cm²", "family": "thinner and thicker dipole layers between amorphous silica and largely crystalline hafnia", "design": {"dopant": "V", "codopant": "Ge", "share": 50, "cations": 4}, "added_cations_1e14_per_cm2": {"Ge": 1.81, "V": 1.81}, "method": "Learned potentials made this structure. NEP89 quenched the two films, and PET-MAD relaxed them, and then, with every mass set to 25 u, melted the middle of the stack at 5000 K, held it at 3200 K for 4.5 ps, cooled it to 1400 K in 9 ps and then to 100 K, and relaxed it. r²SCAN at 500 eV (PAW, Γ point, dipole correction) then relaxed it for up to 12 steps, towards 0.12 eV/Å. Atoms tagged 0 stayed where the potentials put them, and those tagged 2 moved as one body. The undoped stacks' and crystalline oxides' values were calculated beforehand in the DFT code, with the same PAW files. A threshold shift is the vacuum step of a blank, which is the same stack with a layer of HfO₂, less this stack's. The blank's layer has as many cations as this one. What HSE06 adds to the blank is taken from a blank with eight. No cell was tested for whether bonds still join the silica to the hafnia.", "check_against_measurements": "At this dose the method failed its check. With La, Al and Y, mean shifts from the blank were 0.165 V off, where predicting no shift gives 0.166, though the three came out in the measured order. From the stack with no layer, which wasn't the check's zero, they were 0.05 V off. The measured values were interpolated or scaled from other doses, and the other elements and quantities are unchecked at this one. No measured shift was compared for Ge. No measured shift was compared for V.", "limits": "There is no silicon channel, gate metal or fixed charge, and the layer was put at the interface by hand. The potentials have no explicit long-range electrostatics. PET-MAD's energies favour large dipoles more than r²SCAN's do, so it probably exaggerates differences between layers. The slab's free faces can set its gap. The melt's height is fixed by an assumed volume for each oxide, which the added thickness mostly repeats.", "note": "This is one small glass. Its step scatters from glass to glass by 0.6 to 1.2 V, depending on the layer, so only the mean of many is a prediction. A state's shares are as the DFT code divides it among the atoms, and another division would give other shares.", "zero_of_the_shifts": "The blank only adds HfO₂ to HfO₂, which should shift nothing, yet its vacuum step lies 0.21 ± 0.05 V from that of the stack with no layer, for an unknown cause. So the zero of these shifts is unsure by about that much, and those from the blank were mostly more negative than the measured ones. This layer's mean shift is negative from the blank and positive from the stack with no layer, so the calculation doesn't show which way it moves a threshold.", "threshold_shift_of_all_cells_V": {"mean": -0.14, "standard_error": 0.072, "cells": 121, "mean_from_the_stack_with_no_layer": 0.063}, "r2SCAN": {"vacuum_step_hafnia_less_silica_eV": -2.497, "slab_gap_eV": 3.107, "highest_filled_state_shares": {"O": 0.94, "Si": 0.0, "Hf": 0.05, "Ge": 0.0, "V": 0.0}, "lowest_empty_state_shares": {"O": 0.29, "Si": 0.01, "Hf": 0.05, "Ge": 0.0, "V": 0.65}, "threshold_shift_V": 0.126, "largest_force_left_eV_per_angstrom": 0.05, "dopants": {"Ge": {"effective_coordination_number": 4.29, "oxygen_bond_angstrom": 1.792, "share_of_its_oxygens_on_Si": 0.44, "share_of_its_oxygens_on_Hf": 0.56}, "V": {"effective_coordination_number": 3.89, "oxygen_bond_angstrom": 1.715, "share_of_its_oxygens_on_Si": 0.12, "share_of_its_oxygens_on_Hf": 0.88}}, "Si_O_Si_bridges": 43, "oxygens_on_one_Si": 10, "O_O_bonds": 0}, "structure_from_the_learned_potentials": {"cell_angstrom": [10.5, 10.5, 29.0], "elements": "O O Si O Si Si Si O O O O Si O O O O O O O Si O Si O Si O Si Si O O Si O Si O O O O O Si O O Si O Si Si O O Si O O O O Si Si O O O Si O Si O O O O O O O O Si O Si Si O O O O O Hf O O Hf Hf Hf O O Hf O O O O O Hf O O Hf Hf Hf Hf O O O O O Hf O Hf O O O Hf O O O O O O O Hf Hf Hf Hf Hf O Hf Hf O O O O O O Hf O O Hf O O O Hf O O Hf O O O O Ge V O O O O O O O O V Ge", "tags": "1010111001001001011010101001001001000011101110100000010011100111011000101121211111112112222112121211112112212112222211111121211111112111122111111111111111111", "positions_angstrom": [[3.616, 1.426, 10.333], [4.858, 1.587, 7.915], [4.92, 6.791, 9.79], [4.294, 5.002, 6.993], [0.802, 3.758, 11.417], [2.59, 1.494, 11.597], [1.901, 7.312, 13.656], [9.667, 4.363, 6.398], [8.791, 8.791, 8.541], [2.098, 4.643, 11.545], [9.619, 6.216, 8.061], [8.195, 3.984, 7.018], [4.154, 5.614, 10.509], [8.882, 0.385, 5.446], [7.023, 5.058, 6.662], [10.403, 4.32, 10.197], [2.601, 3.229, 6.182], [3.091, 2.254, 12.942], [8.643, 2.71, 11.076], [2.325, 1.642, 6.283], [6.953, 3.608, 16.266], [7.65, 1.052, 6.292], [0.485, 1.154, 19.17], [9.894, 7.629, 8.797], [5.777, 7.134, 13.636], [5.708, 5.776, 7.25], [1.197, 8.036, 6.522], [9.363, 6.219, 12.848], [0.794, 8.129, 8.119], [0.125, 5.529, 6.967], [5.383, 7.848, 10.921], [8.999, 10.402, 8.547], [2.305, 1.253, 7.886], [0.593, 7.804, 16.278], [0.942, 1.291, 5.54], [7.701, 0.554, 7.844], [5.988, 5.991, 8.838], [3.509, 1.893, 8.792], [5.599, 9.508, 13.099], [7.676, 7.89, 11.894], [3.457, 5.379, 11.91], [0.524, 9.231, 5.669], [6.112, 8.096, 12.363], [4.152, 3.218, 13.739], [9.36, 4.61, 15.01], [8.339, 3.732, 8.615], [10.215, 5.192, 13.741], [3.242, 3.494, 8.802], [4.696, 9.592, 7.358], [5.389, 7.23, 6.588], [7.774, 2.646, 6.239], [4.857, 0.524, 6.657], [4.173, 8.086, 7.266], [8.083, 5.373, 10.753], [3.883, 7.493, 8.76], [3.593, 0.827, 5.674], [8.8, 4.038, 10.137], [1.049, 6.01, 14.174], [8.724, 6.723, 11.458], [1.544, 5.079, 7.627], [6.196, 0.616, 5.759], [2.196, 10.47, 11.937], [1.232, 2.239, 11.092], [9.822, 7.348, 10.408], [0.556, 6.672, 5.901], [9.177, 0.387, 10.045], [0.055, 3.871, 12.857], [10.387, 0.167, 6.026], [2.803, 8.039, 6.405], [2.924, 4.26, 7.397], [8.826, 1.118, 11.434], [10.269, 0.291, 7.637], [5.06, 2.744, 20.118], [8.592, 1.14, 20.677], [6.067, 4.455, 21.73], [4.886, 9.732, 20.415], [1.792, 6.201, 22.707], [4.957, 6.204, 20.254], [1.399, 2.339, 16.845], [2.563, 7.964, 16.881], [6.644, 0.72, 13.876], [9.478, 2.644, 19.307], [5.353, 2.198, 14.118], [8.402, 8.052, 20.857], [9.477, 0.953, 22.484], [7.369, 2.739, 19.092], [3.027, 4.412, 19.168], [6.065, 0.954, 21.737], [8.263, 2.702, 22.831], [3.122, 7.953, 22.668], [6.955, 6.207, 21.112], [4.491, 4.412, 12.694], [3.985, 8.023, 18.707], [1.792, 9.698, 22.71], [4.023, 7.945, 20.879], [6.955, 2.704, 21.112], [2.269, 2.54, 18.582], [8.261, 6.197, 22.827], [9.266, 0.224, 16.533], [5.268, 4.854, 17.64], [1.185, 0.254, 14.559], [1.337, 7.709, 18.805], [9.479, 4.453, 22.472], [9.565, 8.97, 18.512], [5.857, 2.791, 17.762], [3.118, 0.951, 22.658], [0.04, 2.695, 21.768], [3.85, 2.999, 17.29], [6.955, 9.705, 21.115], [8.64, 4.16, 20.674], [2.508, 6.26, 20.823], [8.26, 9.699, 22.838], [0.04, 6.2, 21.771], [0.039, 9.699, 21.78], [6.064, 7.955, 21.739], [0.752, 4.448, 23.544], [4.054, 4.434, 20.876], [4.107, 1.048, 20.922], [5.187, 8.356, 15.123], [1.409, 5.669, 19.033], [5.599, 6.719, 18.193], [7.234, 6.332, 19.163], [9.477, 7.953, 22.48], [0.783, 9.648, 19.376], [3.12, 4.455, 22.656], [6.023, 0.878, 17.267], [8.477, 7.712, 16.601], [2.379, 9.573, 20.779], [6.826, 9.758, 15.275], [3.946, 9.493, 16.438], [7.816, 9.603, 17.177], [6.076, 8.366, 17.121], [0.752, 0.953, 23.554], [4.893, 9.97, 18.172], [2.326, 5.749, 17.175], [2.831, 8.007, 14.799], [9.267, 2.791, 17.24], [1.791, 2.7, 22.705], [0.751, 7.947, 23.552], [6.919, 9.795, 19.057], [0.655, 0.624, 16.356], [0.611, 3.8, 19.219], [3.551, 0.882, 18.933], [2.635, 2.606, 20.874], [1.65, 9.858, 17.566], [0.841, 10.134, 12.984], [9.907, 7.502, 17.458], [3.008, 6.776, 12.594], [4.423, 6.695, 16.289], [9.931, 0.551, 12.494], [10.047, 5.95, 18.129], [3.562, 4.116, 14.979], [8.23, 1.955, 14.694], [7.422, 0.726, 12.102], [0.824, 8.385, 13.046], [8.517, 3.233, 15.76], [3.768, 4.797, 16.576]]}, "structure_after_r2SCAN": {"cell_angstrom": [10.5, 10.5, 29.0], "elements": "O O Si O Si Si Si O O O O Si O O O O O O O Si O Si O Si O Si Si O O Si O Si O O O O O Si O O Si O Si Si O O Si O O O O Si Si O O O Si O Si O O O O O O O O Si O Si Si O O O O O Hf O O Hf Hf Hf O O Hf O O O O O Hf O O Hf Hf Hf Hf O O O O O Hf O Hf O O O Hf O O O O O O O Hf Hf Hf Hf Hf O Hf Hf O O O O O O Hf O O Hf O O O Hf O O Hf O O O O Ge V O O O O O O O O V Ge", "tags": "1010111001001001011010101001001001000011101110100000010011100111011000101121211111112112222112121211112112212112222211111121211111112111122111111111111111111", "positions_angstrom": [[3.623, 1.378, 10.316], [4.858, 1.587, 7.915], [4.902, 6.754, 9.776], [4.294, 5.002, 6.993], [0.821, 3.629, 11.387], [2.579, 1.36, 11.555], [1.929, 7.126, 13.608], [9.667, 4.363, 6.398], [8.791, 8.791, 8.541], [2.16, 4.449, 11.506], [9.619, 6.216, 8.061], [8.195, 3.984, 7.018], [4.174, 5.538, 10.473], [8.882, 0.385, 5.446], [7.023, 5.058, 6.662], [10.424, 4.226, 10.186], [2.601, 3.229, 6.182], [3.097, 2.078, 12.914], [8.655, 2.634, 11.086], [2.325, 1.642, 6.283], [6.943, 3.4, 16.21], [7.65, 1.052, 6.292], [0.466, 0.897, 19.101], [9.894, 7.629, 8.797], [5.8, 6.969, 13.584], [5.708, 5.776, 7.25], [1.197, 8.036, 6.522], [9.406, 6.125, 12.833], [0.794, 8.129, 8.119], [0.125, 5.529, 6.967], [5.383, 7.783, 10.918], [8.999, 10.402, 8.547], [2.305, 1.253, 7.886], [0.594, 7.595, 16.231], [0.942, 1.291, 5.54], [7.701, 0.554, 7.844], [5.988, 5.991, 8.838], [3.509, 1.893, 8.792], [5.618, 9.366, 13.101], [7.698, 7.794, 11.9], [3.508, 5.204, 11.864], [0.524, 9.231, 5.669], [6.134, 7.97, 12.342], [4.182, 3.033, 13.671], [9.352, 4.479, 14.972], [8.339, 3.732, 8.615], [10.225, 5.06, 13.71], [3.242, 3.494, 8.802], [4.696, 9.592, 7.358], [5.389, 7.23, 6.588], [7.774, 2.646, 6.239], [4.857, 0.524, 6.657], [4.173, 8.086, 7.266], [8.11, 5.3, 10.763], [3.883, 7.493, 8.76], [3.593, 0.827, 5.674], [8.815, 3.965, 10.14], [1.078, 5.839, 14.155], [8.759, 6.646, 11.449], [1.544, 5.079, 7.627], [6.196, 0.616, 5.759], [2.204, 10.322, 11.859], [1.204, 2.093, 11.079], [9.832, 7.314, 10.406], [0.556, 6.672, 5.901], [9.217, 0.351, 10.045], [0.074, 3.748, 12.827], [10.387, 0.167, 6.026], [2.803, 8.039, 6.405], [2.924, 4.26, 7.397], [8.856, 1.04, 11.441], [10.269, 0.291, 7.637], [5.046, 2.488, 20.054], [8.58, 0.886, 20.619], [6.053, 4.194, 21.661], [4.88, 9.472, 20.356], [1.779, 5.94, 22.638], [4.95, 5.953, 20.185], [1.384, 2.079, 16.784], [2.574, 7.735, 16.822], [6.676, 0.551, 13.86], [9.479, 2.398, 19.23], [5.38, 2.023, 14.088], [8.396, 7.786, 20.79], [9.464, 0.692, 22.415], [7.358, 2.478, 19.026], [3.023, 4.159, 19.094], [6.052, 0.693, 21.668], [8.25, 2.441, 22.762], [3.108, 7.692, 22.599], [6.941, 5.946, 21.042], [4.549, 4.214, 12.619], [3.971, 7.776, 18.638], [1.779, 9.437, 22.641], [4.008, 7.689, 20.81], [6.942, 2.443, 21.043], [2.274, 2.287, 18.494], [8.248, 5.936, 22.758], [9.264, 0.032, 16.51], [5.261, 4.612, 17.615], [1.21, -0.003, 14.505], [1.308, 7.452, 18.759], [9.466, 4.192, 22.403], [9.561, 8.73, 18.45], [5.86, 2.56, 17.691], [3.104, 0.69, 22.589], [0.027, 2.434, 21.699], [3.849, 2.765, 17.201], [6.942, 9.444, 21.046], [8.63, 3.9, 20.609], [2.5, 5.993, 20.762], [8.247, 9.438, 22.768], [0.026, 5.939, 21.702], [0.026, 9.438, 21.711], [6.051, 7.694, 21.67], [0.739, 4.187, 23.475], [4.038, 4.178, 20.803], [4.092, 0.789, 20.858], [5.231, 8.161, 15.088], [1.408, 5.413, 18.952], [5.604, 6.48, 18.129], [7.23, 6.061, 19.1], [9.464, 7.692, 22.411], [0.779, 9.391, 19.311], [3.106, 4.194, 22.587], [6.02, 0.643, 17.223], [8.485, 7.48, 16.537], [2.38, 9.325, 20.718], [6.878, 9.557, 15.243], [3.967, 9.265, 16.393], [7.841, 9.368, 17.129], [6.089, 8.141, 17.078], [0.738, 0.692, 23.484], [4.901, 9.735, 18.118], [2.349, 5.522, 17.111], [2.846, 7.802, 14.77], [9.272, 2.625, 17.177], [1.778, 2.439, 22.636], [0.737, 7.686, 23.483], [6.928, 9.552, 19.01], [0.658, 0.367, 16.292], [0.607, 3.549, 19.157], [3.542, 0.633, 18.871], [2.627, 2.355, 20.813], [1.662, 9.61, 17.516], [0.863, 9.95, 12.905], [9.913, 7.254, 17.403], [3.051, 6.579, 12.579], [4.466, 6.45, 16.225], [9.944, 0.391, 12.49], [10.059, 5.687, 18.036], [3.58, 3.929, 14.904], [8.28, 1.786, 14.655], [7.45, 0.623, 12.099], [0.882, 8.202, 12.959], [8.528, 3.079, 15.705], [3.793, 4.58, 16.504]]}, "run_times": ["melt and quench of 2 cells with the learned potential PET-MAD, 64 runs (157 atoms): 1,964 to 4,456 s each on 4 vCPUs (AMD EPYC, Intel Xeon).", "r²SCAN relaxation, 128 runs (157 atoms): 90 to 927 s each on 16 vCPUs (AMD EPYC, Intel Xeon).", "HSE06 single point, 4 runs (157 atoms): 409 to 701 s each on 16 vCPUs (AMD EPYC)."]}